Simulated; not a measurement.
{"formula": "Ag2HgGeS4", "space_group": "Pc", "property": "point defect", "of": {"defect": "La on Hg's site"}, "method": {"name": "DD-RSH-CAM supercell at one k-point, with the atoms held where r²SCAN left them after a search in PBEsol, and corrected for its size", "program": "VASP 6.6.1, with our DFT code for the band gap and the permittivities, and pydefect 0.10.1 for the correction", "known_error": "Seventeen donors' levels were 0.19 eV from measured ones on average, but the six deeper than 0.1 eV were 0.4 off and the worst 1.7."}, "notes": ["Charges from +1 to −1 were calculated, in a supercell of 48 atoms whose images lie 9.6 Å apart. There, at one mean-value k-point, away from Γ, VASP relaxed nine defect structures with PBEsol, and then, with r²SCAN, the best at each charge that the defect held. A relaxation stops, often at its first step in the second functional, once it is predicted to gain under 4 meV more in the first or 8 meV in the second, and that gain is counted. One that runs out of steps may have up to 50 meV left. The size correction (after Kumagai and Oba) uses a static permittivity of 12.0 to 13.4 by axis.", "Only the nearest neighbours are listed, so longer bonds may be left out.", "A shallow level's depth isn't the hybrid's own, since the model takes its mass and permittivity from the study in r²SCAN.", "The remaining notes are on the crystal's structure and ground state.", "r²SCAN puts Cu's and Ag's filled d levels too high, so such a compound's gap is typically 0.6 to 1.1 eV too narrow, and can close."], "values": {"host_band_gap_eV": 1.94, "stable_charges": [1, 0], "transition_levels": [{"charges": "+1/0", "above_valence_band_eV": 1.93, "below_conduction_band_eV": 0.01, "kind": "shallow donor"}]}, "structure": {"cell": {"a": 6.661, "b": 6.928, "c": 10.405, "beta": 129.46}, "sites": [["Ag", "2a", 0, 0.1512, 0], ["Ag", "2a", 0.2283, 0.317, 0.7537], ["Hg", "2a", 0.7211, 0.3116, 0.2383], ["Ge", "2a", 0.491, 0.1822, 0.4975], ["S", "2a", 0.1596, 0.1835, 0.5001], ["S", "2a", 0.3676, 0.3322, 0.267], ["S", "2a", 0.6081, 0.1179, 0.9922], ["S", "2a", 0.8278, 0.3295, 0.7285]], "relaxed_in": "r²SCAN", "starting_structure": "a calculated one from the Materials Project"}, "ground_state": {"method": "r²SCAN", "program": "our DFT code", "energy_above_hull_meV_per_atom": 0, "magnetic_order": "none"}, "notes_on_the_results": {"notes": ["VASP then ran DD-RSH-CAM on three of the defect's structures and on the perfect cell, with the atoms held. Those are the states that were stable in r²SCAN or might become so, and the hybrid hasn't tested any other charge. The valence-band top is the perfect cell's highest level, moved by r²SCAN's step from its k-point to the true top, and the gap of 1.9 eV is DD-RSH-CAM's by our DFT code. These values leave out spin–orbit coupling, which narrows the ground state's gap by 0.02 eV. DD-RSH-CAM's share of exact exchange falls from 100% at short range to 14% at long range, which is the inverse of the crystal's electronic permittivity, and is half way between at 0.4 Å.", "As the Fermi level rises through the gap, the defect's charge goes from +1 to 0. (+1/0) is shallow: no deeper state of its electron was found, and a hydrogen-like model with a calculated band mass of 0.15 free-electron masses binds it by roughly 0.013 eV. No negative state was found to be stable in the gap (though the crossing (+1/−1) lies only 0.26 eV inside the conduction band).", "Counting from the valence-band top, the study from r²SCAN's energies, in HSE06's gap of 1.5 eV, has (+1/0) shallow, about 0.013 eV from the conduction-band bottom by a hydrogen-like model.", "At a charge of +1, it has 4 S at 2.76 to 2.80 Å, where Hg had 4 S at 2.54 to 2.61 Å.", "In DD-RSH-CAM some of the charge is in a band at a charge of 0, so that state is left out.", "Where La has a partly filled d or f shell, its levels are less sure, since its structures and spins are r²SCAN's, and a hybrid too can misplace such a shell. At a charge of −1 the extra electrons spread widely from each of the search's usual starting structures that settled in PBEsol, whose conduction band lies too low. So four distorted starting structures were relaxed again at a k-point where that band lies 0.45 eV higher. The lowest structure that kept those electrons localised was relaxed in r²SCAN at the usual k-point, and kept them there too.", "These further numbers aren't settled. A state at a charge of 0 isn't counted, since some of the charge is in a band. If it is counted, then by DD-RSH-CAM's own states, at +1, 0 and −1, (+1/0) lies 0.63 eV inside the conduction band. The energy of so spread an electron depends on the cell. At its one k-point, the perfect crystal's lowest empty level lies 0.93 eV above the conduction-band bottom, and the electron gains up to 0.24 eV by exchange with itself."]}, "run_times": {"this_property": ["Our DFT code, r²SCAN DFPT permittivity and Born charges with their ground state (16 atoms, 72 k-points, 294-point k-mesh for the density and further k-points of its own for the field's response): 6.9 min on 16 vCPUs (AMD EPYC).", "Our DFT code, RPA@r²SCAN dielectric matrix at one q-point with its ground state (16 atoms, 2 k-points, 1,547 empty bands, 150 eV screening cutoff): 43 s on 16 vCPUs (AMD EPYC).", "Our DFT code, DD-RSH-CAM single point (16 atoms, 54 k-points): 3.6 min on 32 vCPUs (AMD EPYC).", "Our DFT code, DD-RSH-CAM's screened stand-in single point with band energies (16 atoms, 54 k-points, bands at 1 k-point): 3.7 min on 32 vCPUs (AMD EPYC).", "Our DFT code, HSE06 single point with band energies (16 atoms, 54 k-points, bands at 1 k-point): 2.2 min on 32 vCPUs (AMD EPYC).", "Our DFT code, r²SCAN single point with band energies (16 atoms, 54 k-points, bands at 4 k-points): 20 s on 4 vCPUs (AMD EPYC 9R45).", "Our DFT code, r²SCAN DFPT Γ-point phonons, permittivity and Born charges with their ground state (16 atoms, 72 k-points, 294-point k-mesh for the density and further k-points of its own for the field's response): 9.4 min on 16 vCPUs (Intel Xeon).", "pydefect, finite-size charge corrections, 11 runs: 2 s each on 4 vCPUs (AMD EPYC), summing to 22 s.", "Its runs, timed or not, include those on the perfect crystal, and the semilocal search for the defect's structures."]}}